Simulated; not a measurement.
{"formula": "C2H5N5", "space_group": "P2_1/c", "property": "refractive index and optical absorption", "method": {"name": "r²SCAN+rVV10 by independent particles, moved to HSE06's gap, without excitons, local fields, phonons or spin–orbit coupling", "program": "dft", "known_error": "In our tests on three crystals of molecules or rare-gas atoms the refractive index was 6 to 9% too high, partly because their relaxed cells are denser than the measured ones."}, "notes": ["Local fields, which are strong in a molecule or a molecular ion, would lower the index most along its bonds, and can halve the birefringence.", "The onsets rest on HSE06's gap, which is too narrow in such crystals, and leave out excitons, which lower a real edge and so take back much of that error, or reverse it. In our two tests, that gap lay 0.3 and 0.4 eV above the measured edge of absorption.", "Coordinates of k are in the reciprocal axes of the conventional cell.", "The remaining notes are on the crystal's structure and ground state.", "In a crystal of molecules, the gap in r²SCAN+rVV10 was typically 35 to 45% narrower than by G₀W₀ in our tests."], "caution": "The crystal's structure or ground state is in some doubt; see the notes after the results.", "values": {"refractive_index_at_long_wavelengths": 1.72, "electronic_permittivity": 2.97, "refractive_index_at_589_nm": 1.75, "refractive_index_at_589_nm_by_polarisation": {"at 5° from c": 1.54, "nearly perpendicular to the bc plane": 1.82, "along b": 1.87}, "birefringence_at_long_wavelengths": 0.306, "birefringence_at_589_nm": 0.326, "abbe_number": 40, "onset_of_direct_absorption_at_1_per_μm_eV": 5.46, "onset_above_band_gap_eV": 0.24, "onset_of_direct_absorption_at_10_per_μm_eV": 5.69, "direct_absorption_at_589_nm_per_μm": 0, "efficiency_of_an_ideal_solar_cell_0.5_μm_thick_by_direct_absorption_percent": 0.0}, "structure": {"cell": {"a": 6.045, "b": 5.911, "c": 12.276, "beta": 114.71}, "sites": [["C", "4e", 0.1336, 0.1877, 0.1535], ["C", "4e", 0.1607, 0.0604, 0.9047], ["H", "4e", 0.1509, 0.5323, 0.1632], ["H", "4e", 0.2507, 0.5659, 0.0079], ["H", "4e", 0.2877, 0.5722, 0.8804], ["H", "4e", 0.3418, 0.1325, 0.9456], ["H", "4e", 0.4282, 0.1046, 0.7212], ["N", "4e", 0.042, 0.6709, 0.6499], ["N", "4e", 0.1142, 0.6648, 0.4051], ["N", "4e", 0.2325, 0.5143, 0.6885], ["N", "4e", 0.2471, 0.1123, 0.6637], ["N", "4e", 0.2905, 0.6666, 0.9507]], "relaxed_in": "r²SCAN+rVV10", "starting_structure": "a measured one from the Crystallography Open Database"}, "ground_state": {"method": "r²SCAN+rVV10", "program": "dft", "energy_above_hull_meV_per_atom": 218, "magnetic_order": "none"}, "notes_on_the_results": {"notes": ["Every transition is moved up by 1.02 eV, which makes the least direct gap 5.36 eV, as in HSE06. The band gap in HSE06 is 5.22 eV, and without phonons nothing is absorbed between the two.", "The transition across r²SCAN+rVV10's least direct gap, at a point near k = (0.5, 0.16, 0.01), is weak: its Kane energy 2|p|²/m is 0.03 eV, as a mean over polarisations. The first transition at that point whose mean Kane energy is 1 eV or more lies 1.37 eV higher.", "Some polarisation reaches 1 per μm at 5.43 eV, and at 5.53 eV all of them do, a spread of 0.09 eV. The first polarisation lies nearly perpendicular to the bc plane and the last nearly perpendicular to the ab plane, 82° apart.", "Up to 12 eV, the mean ε₂, smoothed by 0.1 eV, has peaks of 3.1 at 6.8 eV, 2.6 at 8.1 eV and 2.9 at 9.1 eV.", "The remaining notes are on the crystal's structure and ground state.", "Another structure of this formula, a measured one (COD 2017503) in space group P3_1, made of separate C₂H₅N₅ molecules whose atoms are bonded differently, lies 12 meV per atom below the crystal."]}, "run_times": {"this_property": ["HSE06 single point with band energies (48 atoms, 18 k-points, bands at 7 k-points): 35 s on 16 vCPUs (Intel Xeon).", "r²SCAN+rVV10 single point with independent-particle optics (48 atoms, 48 k-points, 24-point k-mesh for the optics, 181 bands, k·p interpolation between the k-points): 50 s on 16 vCPUs (Intel Xeon).", "r²SCAN+rVV10 single point with independent-particle optics (48 atoms, 48 k-points, 1 k-point for the optics, 69 empty bands): 36 s on 16 vCPUs (Intel Xeon).", "Together these used 32 vCPU-minutes."]}}